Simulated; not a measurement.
{"formula": "Ba8PdAgAu2", "space_group": "P2/m", "property": "electric field gradients and quadrupole couplings", "method": {"name": "r²SCAN", "program": "our DFT code", "known_error": "These runs use's own PAW data, which differ from the ground state's."}, "notes": ["The gradients are for atoms at rest. Vzz is the tensor's principal value of largest size. A coupling is the size of eQVzz/h, for the isotope's tabulated quadrupole moment Q (Stone, IAEA, INDC(NDS)-0833, 2021). A site's number counts its element's sites in the structure's order.", "Spin–orbit coupling is left out, which can move the gradients at and beside Au. In our tests it moved some heavy elements' by next to nothing, and Bi's in Bi₂Se₃ by over half.", "At Ba1, Ba2, Ba3, Pd and Ag, a coarser mesh of k-points may change the gradient by up to a quarter, or by 0.04 × 10²¹ V/m² where it is small."], "caution": "Some of these results are doubtful; see the notes after them.", "structure": {"cell": {"a": 7.694, "b": 9.67, "c": 7.869, "beta": 90.09}, "sites": [["Ba", "2m", 0.2725, 0, 0.6874], ["Ba", "2n", 0.2829, 0.5, 0.6749], ["Ba", "4o", 0.2194, 0.2383, 0.1802], ["Pd", "1a", 0, 0, 0], ["Ag", "1b", 0, 0.5, 0], ["Au", "2l", 0.5, 0.2465, 0.5]], "relaxed_in": "r²SCAN", "starting_structure": "a calculated one from the Alexandria database"}, "values": {"sites": {"Ba1": {"Vzz_1e21_V_per_m2": 6.02, "asymmetry": 0.88, "isotope": "137Ba", "quadrupole_coupling_size_MHz": 34.3, "highest_NQR_line_MHz": 19.3}, "Ba2": {"Vzz_1e21_V_per_m2": 5.75, "asymmetry": 0.33, "isotope": "137Ba", "quadrupole_coupling_size_MHz": 32.8, "highest_NQR_line_MHz": 16.7}, "Ba3": {"Vzz_1e21_V_per_m2": 5.75, "asymmetry": 0.74, "isotope": "137Ba", "quadrupole_coupling_size_MHz": 32.8, "highest_NQR_line_MHz": 17.9}, "Pd": {"Vzz_1e21_V_per_m2": -1.36, "asymmetry": 0.67, "isotope": "105Pd", "quadrupole_coupling_size_MHz": 21.7, "highest_NQR_line_MHz": 6.05}, "Ag": {"Vzz_1e21_V_per_m2": 2.06, "asymmetry": 0.39}, "Au": {"Vzz_1e21_V_per_m2": 5.23, "asymmetry": 0.7, "Vzz_axis": "along b", "isotope": "197Au", "quadrupole_coupling_size_MHz": 69.1, "highest_NQR_line_MHz": 37.2}}}, "ground_state": {"method": "r²SCAN", "program": "our DFT code", "energy_above_hull_meV_per_atom": 14, "magnetic_order": "none"}, "notes_on_the_results": {"notes": ["By Löwdin's projections in our DFT code, Au's d orbitals hold 9.70 electrons, and dxy + dx²−y² − (dxz + dyz)/2 − dz² is 0.00, with z along the axis of Vzz. These counts move charge from anions to cations, so they compare only between sites with like neighbours, and to about 0.03 electron. A positive imbalance makes Vzz more positive, but uneven p orbitals, which aren't counted, often outweigh it.", "The gradient at Pd is what is left of large parts that cancel. In our repeats of gradients over 0.3 × 10²¹ V/m² that passed our other checks, our DFT code's and VASP's sizes differed by over a quarter at 3 of 36 sites of Pd.", "The gradient at Au is less sure than the known error says. Those of linear gold(I) were 11 to 38% too small, and those of square-planar gold(III) up to 1.9 mm/s off, most of all where the measured one is near zero.", "Where the asymmetry is near 1, Vzz's sign and axis say little."]}, "run_times": {"this_property": ["Our DFT code, r²SCAN single point with electric field gradients (12 atoms, 336 k-points): 4.4 min on 4 vCPUs (Intel Xeon).", "Our DFT code, r²SCAN single point with electric field gradients on a coarser k-mesh as a check (12 atoms, 150 k-points): 68 s on 4 vCPUs (Intel Xeon).", "Our DFT code, r²SCAN single point (12 atoms, 150 k-points): 31 s on 16 vCPUs (AMD EPYC).", "Together these used 30 vCPU-minutes."]}}